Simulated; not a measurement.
{"material": "amorphous SiO₂/largely crystalline HfO₂ with an oxide layer of 75% Ce and 25% Dy", "family": "dipole layers between amorphous silica and largely crystalline hafnia", "design": {"dopant": "Ce", "codopant": "Dy", "share": 25}, "added_cations_1e14_per_cm2": {"Ce": 5.44, "Dy": 1.81}, "method": "Learned potentials made this structure. NEP89 quenched the two films, and PET-MAD relaxed them, and then, with every mass set to 25 u, melted the middle of the stack at 5000 K, held it at 3200 K for 4.5 ps, cooled it to 1400 K in 9 ps and then to 100 K, and relaxed it. r²SCAN in our DFT code at 500 eV (PAW, Γ point, dipole correction) then relaxed it for up to 12 steps, towards 0.12 eV/Å. Atoms tagged 0 stayed where the potentials put them, and those tagged 2 moved as one body. The undoped stacks' and crystalline oxides' values were calculated beforehand in our DFT code, with the same PAW files. A threshold shift is the vacuum step of a blank, which is the same stack with a layer of HfO₂, less this stack's. The learned potential is poor for open 4f shells, so it melted Y in place of Dy, and only the DFT relaxation tells the two apart. There Dy is trivalent, with its 4f electrons held in the core, so their levels are left out of the gap.", "check_against_measurements": "This method missed its check: for six elements, differences between mean shifts were 0.32 V off, where 0.25 was allowed and predicting no change gives 0.44. That supports a large change's direction, and not its size. The other quantities are unchecked. No measured shift was compared for Ce. Measured with Dy alone, in other stacks: about −0.25 V from a 1 nm cap, of which an unknown share reached the interface (Van Elshocht et al., Journal of Vacuum Science and Technology B 27, 209, 2009).", "limits": "There is no silicon channel, gate metal or fixed charge, and the layer was put at the interface by hand. The potentials have no explicit long-range electrostatics. PET-MAD's energies favour large dipoles more than r²SCAN's do, so it probably exaggerates differences between layers. The slab's free faces can set its gap. The melt's height is fixed by an assumed volume for each oxide, which the added thickness mostly repeats.", "note": "This is one small glass. Its step scatters from glass to glass by 0.6 to 1.2 V, depending on the layer, so only the mean of many is a prediction. A state's shares are as our DFT code divides it among the atoms, and another division would give other shares.", "caution": "Some of these results are doubtful; see the notes after them.", "zero_of_the_shifts": "The blank only adds HfO₂ to HfO₂, which should shift nothing, yet its vacuum step lies 0.26 ± 0.05 V from that of the stack with no layer, for an unknown cause. So the zero of these shifts is unsure by about that much, and those from the blank were mostly more negative than the measured ones.", "threshold_shift_of_all_cells_V": {"mean": -0.391, "standard_error": 0.057, "cells": 126, "mean_from_the_stack_with_no_layer": -0.13}, "r2SCAN": {"vacuum_step_hafnia_less_silica_eV": -0.284, "slab_gap_eV": 0.561, "highest_filled_state_shares": {"O": 0.94, "Si": 0.04, "Hf": 0.0, "Dy": 0.01, "Ce": 0.01}, "lowest_empty_state_shares": {"O": 0.03, "Si": 0.0, "Hf": 0.0, "Dy": 0.0, "Ce": 0.97}, "threshold_shift_V": -1.343, "largest_force_left_eV_per_angstrom": 0.082, "dopants": {"Ce": {"effective_coordination_number": 4.41, "oxygen_bond_angstrom": 2.212, "share_of_its_oxygens_on_Si": 0.58, "share_of_its_oxygens_on_Hf": 0.42}, "Dy": {"effective_coordination_number": 4.83, "oxygen_bond_angstrom": 2.219, "share_of_its_oxygens_on_Si": 0.64, "share_of_its_oxygens_on_Hf": 0.36}}, "Si_O_Si_bridges": 37, "oxygens_on_one_Si": 22, "O_O_bonds": 0}, "structure_from_the_learned_potentials": {"cell_angstrom": [10.5, 10.5, 30.0], "elements": "O O O Si O Si Si Si O O O O O O Si O Si Si O O O O O O Si O Si O O Si Si Si O Si O O O Si Si O O O O O O O O Si O O O Si O Si O O O O O O Si O Si O Si O Si O Si O Si O O O O O O O Hf O O O O O O Hf Hf Hf O Hf O Hf O O Hf O O O O O O O O O O Hf O O Hf O O O O Hf O Hf Hf O O O O Hf O Hf O O Hf O O O Hf Hf O O Hf Hf Hf Hf O Hf Hf O O Hf O O O Dy Ce O O O Dy Ce Ce O O Ce O O O O O Ce Ce O O", "tags": "10100011111111100111100011000101010111110011101110101110000000100111000011211211212212221111122212121121122211221111222221211221111121222221222111111111111111111111111", "positions_angstrom": [[5.736, 7.293, 11.996], [4.009, 0.845, 6.024], [4.727, 4.238, 13.229], [4.506, 9.771, 6.139], [3.148, 3.468, 6.491], [2.521, 4.906, 7.087], [3.219, 4.911, 10.007], [8.688, 3.005, 9.448], [8.903, 2.541, 18.387], [0.47, 6.637, 12.288], [7.351, 1.13, 11.507], [4.829, 2.444, 15.165], [1.907, 5.653, 10.551], [9.22, 2.334, 14.985], [7.642, 9.422, 14.259], [4.399, 2.02, 8.384], [7.486, 9.611, 6.33], [3.82, 2.051, 10.004], [7.122, 0.285, 14.925], [2.887, 0.944, 10.755], [0.274, 4.19, 16.908], [7.993, 0.663, 6.189], [10.472, 0.589, 6.573], [8.596, 8.468, 5.916], [6.53, 10.165, 11.683], [7.18, 5.845, 10.541], [9.773, 7.464, 6.472], [3.448, 8.718, 5.427], [9.188, 4.302, 8.601], [2.256, 0.982, 12.318], [3.411, 1.947, 7.086], [10.448, 5.767, 13.642], [0.634, 7.739, 5.582], [3.845, 3.226, 14.089], [2.069, 1.305, 7.744], [0.648, 1.425, 12.364], [3.038, 7.494, 12.101], [10.036, 9.829, 16.015], [1.762, 7.07, 11.351], [7.117, 3.092, 9.765], [2.666, 6.396, 6.379], [0.243, 10.16, 8.969], [9.18, 8.149, 10.331], [2.901, 3.362, 10.178], [2.954, 2.202, 13.213], [9.349, 5.873, 6.399], [6.104, 9.735, 10.133], [4.402, 2.379, 16.743], [1.232, 8.088, 10.2], [8.902, 1.745, 8.467], [5.231, 10.263, 12.564], [9.834, 4.478, 7.112], [4.628, 5.428, 10.573], [6.604, 2.583, 11.225], [2.753, 4.033, 15.038], [1.863, 9.152, 7.268], [10.144, 7.732, 8.048], [6.03, 9.548, 5.557], [9.42, 3.087, 6.307], [0.948, 4.583, 7.261], [9.185, 1.55, 6.867], [3.348, 5.159, 8.445], [5.728, 6.622, 10.524], [7.209, 9.273, 7.893], [2.166, 7.961, 6.153], [5.063, 2.28, 10.999], [10.423, 8.617, 9.414], [9.505, 3.272, 10.809], [1.078, 0.036, 7.629], [4.611, 9.432, 7.736], [5.838, 8.989, 8.691], [5.655, 7.423, 9.079], [0.152, 4.134, 13.564], [0.583, 6.116, 18.792], [1.653, 4.336, 24.52], [4.299, 6.589, 14.572], [5.77, 4.507, 20.831], [4.092, 0.827, 24.57], [2.158, 2.557, 20.532], [2.992, 4.465, 20.653], [1.688, 2.59, 22.564], [6.751, 5.361, 15.508], [1.652, 0.836, 24.517], [6.905, 7.831, 24.521], [3.956, 2.561, 19.44], [5.53, 4.331, 23.047], [0.282, 4.333, 23.045], [8.198, 6.08, 24.145], [0.489, 4.317, 20.8], [9.995, 0.965, 19.04], [3.366, 9.592, 18.621], [1.84, 6.157, 20.395], [0.848, 6.307, 14.86], [4.095, 4.329, 24.571], [5.53, 0.829, 23.048], [9.343, 0.832, 24.573], [2.919, 8.754, 15.581], [1.69, 9.581, 22.563], [9.107, 0.088, 17.15], [9.346, 4.331, 24.57], [7.191, 3.482, 12.439], [3.099, 0.676, 20.677], [9.661, 2.584, 22.755], [5.836, 0.634, 20.858], [8.172, 7.591, 17.452], [8.196, 9.579, 24.146], [9.666, 9.584, 22.757], [4.413, 2.579, 22.757], [1.898, 9.588, 20.46], [5.612, 1.574, 17.548], [6.94, 6.082, 22.561], [9.664, 6.082, 22.751], [0.529, 7.902, 20.833], [4.482, 4.524, 19.23], [8.562, 5.272, 19.382], [10.128, 4.19, 18.87], [8.195, 2.581, 24.148], [4.415, 9.578, 22.755], [6.941, 9.576, 22.564], [6.905, 4.333, 24.517], [1.654, 7.83, 24.514], [6.529, 7.035, 16.517], [1.691, 6.078, 22.558], [2.186, 9.978, 16.882], [3.254, 6.128, 18.777], [4.415, 6.079, 22.754], [0.279, 0.835, 23.047], [0.518, 0.866, 20.91], [3.041, 7.89, 20.55], [5.918, 6.151, 18.767], [4.534, 7.813, 19.091], [4.673, 0.671, 19.268], [9.346, 7.83, 24.567], [3.075, 1.398, 16.875], [0.282, 7.83, 23.042], [5.533, 7.829, 23.048], [2.946, 6.078, 24.143], [2.945, 2.581, 24.146], [4.095, 7.828, 24.571], [7.095, 6.022, 20.431], [2.946, 9.578, 24.145], [6.938, 2.58, 22.564], [6.902, 0.83, 24.517], [7.064, 9.455, 20.507], [8.7, 10.238, 19.813], [5.894, 9.435, 18.876], [6.766, 8.128, 14.813], [4.022, 8.763, 13.466], [2.844, 6.457, 15.885], [4.343, 3.909, 17.286], [0.422, 8.649, 16.702], [8.85, 5.928, 13.172], [7.668, 1.639, 16.456], [9.176, 6.046, 10.834], [9.334, 2.342, 12.826], [8.24, 7.748, 20.412], [9.222, 9.309, 14.732], [6.332, 5.593, 13.469], [5.726, 7.752, 20.884], [0.876, 9.956, 18.72], [7.66, 9.384, 12.611], [0.989, 2.494, 18.915], [4.699, 7.551, 17.063], [9.708, 7.867, 18.789], [0.888, 2.923, 15.537], [2.416, 10.108, 13.054], [0.728, 0.478, 15.796]]}, "structure_after_r2SCAN": {"cell_angstrom": [10.5, 10.5, 30.0], "elements": "O O O Si O Si Si Si O O O O O O Si O Si Si O O O O O O Si O Si O O Si Si Si O Si O O O Si Si O O O O O O O O Si O O O Si O Si O O O O O O Si O Si O Si O Si O Si O Si O O O O O O O Hf O O O O O O Hf Hf Hf O Hf O Hf O O Hf O O O O O O O O O O Hf O O Hf O O O O Hf O Hf Hf O O O O Hf O Hf O O Hf O O O Hf Hf O O Hf Hf Hf Hf O Hf Hf O O Hf O O O Dy Ce O O O Dy Ce Ce O O Ce O O O O O Ce Ce O O", "tags": "10100011111111100111100011000101010111110011101110101110000000100111000011211211212212221111122212121121122211221111222221211221111121222221222111111111111111111111111", "positions_angstrom": [[5.709, 7.302, 11.943], [4.009, 0.845, 6.024], [4.641, 4.111, 12.978], [4.506, 9.771, 6.139], [3.148, 3.468, 6.491], [2.521, 4.906, 7.087], [3.226, 4.87, 9.997], [8.669, 3.007, 9.429], [8.934, 2.368, 18.135], [0.483, 6.569, 12.239], [7.365, 1.082, 11.44], [4.838, 2.313, 14.904], [1.888, 5.602, 10.495], [9.265, 2.206, 14.863], [7.673, 9.247, 14.105], [4.399, 2.02, 8.384], [7.486, 9.611, 6.33], [3.803, 1.998, 9.977], [7.193, 0.118, 14.778], [2.851, 0.868, 10.656], [0.291, 4.063, 16.651], [7.993, 0.663, 6.189], [10.472, 0.589, 6.573], [8.596, 8.468, 5.916], [6.526, 10.13, 11.642], [7.171, 5.826, 10.557], [9.773, 7.464, 6.472], [3.448, 8.718, 5.427], [9.188, 4.302, 8.601], [2.204, 0.834, 12.208], [3.411, 1.947, 7.086], [10.494, 5.614, 13.558], [0.634, 7.739, 5.582], [3.812, 3.111, 13.891], [2.069, 1.305, 7.744], [0.593, 1.233, 12.256], [3.066, 7.376, 12.037], [10.084, 9.656, 15.78], [1.77, 7.014, 11.295], [7.096, 3.09, 9.737], [2.666, 6.396, 6.379], [0.243, 10.16, 8.969], [9.189, 8.12, 10.325], [2.913, 3.324, 10.186], [2.838, 2.075, 13.119], [9.349, 5.873, 6.399], [6.06, 9.749, 10.108], [4.425, 2.239, 16.486], [1.233, 8.055, 10.173], [8.902, 1.745, 8.467], [5.263, 10.235, 12.569], [9.834, 4.478, 7.112], [4.642, 5.393, 10.545], [6.583, 2.52, 11.176], [2.77, 3.946, 14.868], [1.863, 9.152, 7.268], [10.144, 7.732, 8.048], [6.03, 9.548, 5.557], [9.42, 3.087, 6.307], [0.948, 4.583, 7.261], [9.185, 1.55, 6.867], [3.348, 5.159, 8.445], [5.714, 6.606, 10.492], [7.209, 9.273, 7.893], [2.166, 7.961, 6.153], [5.056, 2.168, 10.97], [10.429, 8.614, 9.404], [9.492, 3.255, 10.784], [1.078, 0.036, 7.629], [4.611, 9.432, 7.736], [5.838, 8.989, 8.691], [5.655, 7.423, 9.079], [0.197, 3.992, 13.434], [0.618, 5.954, 18.531], [1.68, 4.169, 24.243], [4.362, 6.411, 14.41], [5.803, 4.349, 20.539], [4.119, 0.66, 24.292], [2.182, 2.404, 20.258], [3.024, 4.312, 20.374], [1.715, 2.422, 22.286], [6.795, 5.195, 15.33], [1.679, 0.669, 24.239], [6.932, 7.664, 24.243], [3.962, 2.409, 19.14], [5.557, 4.163, 22.769], [0.309, 4.166, 22.767], [8.225, 5.912, 23.867], [0.524, 4.132, 20.516], [10.04, 0.8, 18.801], [3.412, 9.448, 18.365], [1.878, 6.004, 20.125], [0.87, 6.173, 14.765], [4.122, 4.162, 24.293], [5.556, 0.661, 22.77], [9.37, 0.665, 24.295], [2.955, 8.567, 15.42], [1.717, 9.414, 22.285], [9.171, -0.076, 16.917], [9.373, 4.164, 24.293], [7.166, 3.408, 12.394], [3.143, 0.528, 20.42], [9.688, 2.417, 22.477], [5.89, 0.482, 20.584], [8.223, 7.498, 17.19], [8.223, 9.412, 23.868], [9.693, 9.417, 22.479], [4.44, 2.412, 22.48], [1.949, 9.437, 20.211], [5.621, 1.423, 17.287], [6.967, 5.914, 22.284], [9.691, 5.914, 22.474], [0.568, 7.748, 20.546], [4.514, 4.367, 18.977], [8.578, 5.071, 19.119], [10.16, 4.033, 18.614], [8.222, 2.414, 23.87], [4.442, 9.411, 22.477], [6.968, 9.408, 22.286], [6.932, 4.166, 24.24], [1.681, 7.663, 24.237], [6.577, 6.848, 16.369], [1.718, 5.911, 22.281], [2.222, 9.838, 16.664], [3.295, 5.986, 18.488], [4.442, 5.912, 22.477], [0.306, 0.668, 22.77], [0.559, 0.719, 20.634], [3.081, 7.732, 20.281], [5.985, 6.013, 18.471], [4.578, 7.679, 18.843], [4.715, 0.526, 19.027], [9.373, 7.662, 24.29], [3.072, 1.286, 16.573], [0.309, 7.663, 22.765], [5.56, 7.661, 22.77], [2.973, 5.911, 23.865], [2.972, 2.413, 23.868], [4.122, 7.661, 24.294], [7.135, 5.86, 20.169], [2.973, 9.41, 23.867], [6.965, 2.412, 22.287], [6.929, 0.663, 24.24], [7.107, 9.291, 20.243], [8.752, 10.054, 19.553], [5.94, 9.291, 18.608], [6.796, 7.954, 14.635], [4.076, 8.649, 13.387], [2.899, 6.26, 15.77], [4.394, 3.777, 17.017], [0.475, 8.493, 16.479], [8.895, 5.788, 13.066], [7.716, 1.476, 16.314], [9.173, 6.044, 10.839], [9.294, 2.214, 12.729], [8.272, 7.58, 20.127], [9.267, 9.107, 14.512], [6.24, 5.475, 13.339], [5.764, 7.589, 20.602], [0.924, 9.806, 18.468], [7.678, 9.284, 12.459], [1.03, 2.329, 18.609], [4.74, 7.425, 16.82], [9.767, 7.736, 18.545], [0.948, 2.73, 15.372], [2.434, 9.953, 12.914], [0.763, 0.306, 15.529]]}, "notes_on_the_results": {"known_limit": "Where our DFT code holds a lanthanide's 4f shell in the core, it uses pslibrary's PAW files with an added f projector. That projector was set by agreement with VASP, so a repeat in VASP isn't wholly independent. "}, "run_times": ["melt and quench of 2 cells with the learned potential PET-MAD, 64 runs (167 atoms): 2,269 to 6,037 s each on 4 vCPUs (AMD EPYC, Intel Xeon).", "r²SCAN relaxation in our DFT code, 127 runs (167 atoms): 453 to 4,989 s each on 16 vCPUs (AMD EPYC, Intel Xeon).", "HSE06 single point in our DFT code, 4 runs (167 atoms): 740 to 1,771 s each on 16 vCPUs (Intel Xeon).", "r²SCAN relaxation in our DFT code, with no result as it passed its time limit: 21,604 s on 16 vCPUs (Intel Xeon)."]}